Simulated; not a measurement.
{"formula": "Cs2TiIBr5", "space_group": "I4mm", "property": "band gap", "method": {"name": "HSE06, without phonons or spin–orbit coupling, but for the values that name the coupling", "program": "dft", "known_error": "We have no test on such crystals, and in our tests on other compounds of early transition metals HSE06 was usually wider than the measured gap, mostly an edge of absorption, by 0.4 to 1.0 eV."}, "notes": ["The change that spin–orbit coupling makes to the gap is from HSE06 made self-consistent with it.", "Coordinates of k are in the reciprocal axes of the conventional cell."], "structure": {"cell": {"a": 7.665, "c": 10.677}, "sites": [["Cs", "4b", 0, 0.5, 0], ["Ti", "2a", 0, 0, 0.2457], ["I", "2a", 0, 0, 0.5065], ["Br", "2a", 0, 0, 0.0107], ["Br", "8c", 0.232, 0.232, 0.2509]], "relaxed_in": "r²SCAN+rVV10", "starting_structure": "a calculated one from the Alexandria database"}, "values": {"band_gap_eV": 2.15, "gap_type": "indirect", "valence_top_at": "Γ", "conduction_bottom_at": "zone-boundary point k = (0.5, 0.5, 0)", "least_direct_gap_eV": 2.21, "least_direct_gap_at": "Γ", "band_gap_with_spin_orbit_eV": 1.9, "least_direct_gap_with_spin_orbit_eV": 1.96}, "ground_state": {"method": "r²SCAN+rVV10", "program": "dft", "energy_above_hull_meV_per_atom": 6, "band_gap_eV": 1.32, "band_gap_with_spin_orbit_eV": 1.1, "magnetic_order": "none"}, "run_times": {"this_property": ["HSE06 single point with band energies (9 atoms, 75 k-points, bands at 6 k-points): 43 s on 16 vCPUs (Intel Xeon).", "HSE06 single point (9 atoms, 16 k-points): 13 s on 16 vCPUs (Intel Xeon).", "HSE06+SOC single point (9 atoms, 16 k-points): 69 s on 16 vCPUs (Intel Xeon).", "Together these used 33 vCPU-minutes."]}}